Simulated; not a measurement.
{"formula": "Ti10CoAs5", "space_group": "I422", "property": "magnetic moments under pressure", "method": {"name": "r²SCAN, from cells of slightly less and more volume with the shape and atoms relaxed, at 0 K", "program": "dft", "known_error": "In our tests of r²SCAN on three strongly magnetic metals, the net moment's fall with pressure was within 12% of the measured one in two of them, but three times too small in YFe₂, and in 29 crystals whose d ln m/d ln V was 1 or more, another meta-GGA found no magnetic order in half, and typically differed by a factor of two in the rest."}, "notes": ["The remaining notes are on the crystal's structure and ground state.", "r²SCAN puts the magnetic metals Cr, Fe and Co too low in energy beside many of their compounds, so one that has been made can seem unstable, most of all where that element is among its competing phases.", "r²SCAN can give a metal moments that are too large, or that the real one lacks, and can choose the wrong order."], "caution": "The crystal's structure or ground state is in some doubt; see the notes after the results.", "values": {"log_moment_slope_with_log_volume": 3.07, "hydrostatic_bulk_modulus_GPa": 146}, "structure": {"cell": {"a": 9.885, "c": 5.032}, "sites": [["Ti", "4c", 0, 0.5, 0], ["Ti", "16k", 0.0777, 0.2165, 0.7534], ["Co", "2a", 0, 0, 0], ["As", "2b", 0, 0, 0.5], ["As", "8j", 0.3387, 0.8387, 0.25]], "relaxed_in": "r²SCAN", "starting_structure": "a calculated one, made by putting other elements into a structure from the Materials Project or the Crystallography Open Database and relaxing it with the learned potential PET-OMat"}, "ground_state": {"method": "r²SCAN", "program": "dft", "energy_above_hull_meV_per_atom": 29, "magnetic_order": "antiferromagnetic"}, "notes_on_the_results": {"notes": ["With 2% less and more volume (steps of 0.02 in ln V), and the shape and atoms relaxed, in the same magnetic order, the pressure changes by +3.04 and −2.80 GPa, which is a bulk modulus of 146 GPa. Each 1% of volume changes a by 0.28% and c by 0.44%.", "The integral of the spin density's size, which is 0.15 μB per atom, changes by −6.17% when squeezed and by +6.10% when stretched, so d ln m/d ln V is 3.07.", "The remaining notes are on the crystal's structure and ground state.", "A non-collinear magnetic order, of which none was calculated, is likely to be lower."]}, "run_times": {"this_property": ["r²SCAN relaxation in a fixed cell, 7 runs (32 atoms, 200 k-points, spin-polarised): from 4.6 min (1 step) to 12 min (3 steps) on 16 vCPUs (Intel Xeon), summing to 63 min."]}}